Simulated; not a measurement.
{"material": "amorphous Nb₀.₈Si₀.₂O₂.₀₆N₀.₂₃ on GaN", "family": "amorphous insulators on GaN and silicon carbide", "design": {"channel": "GaN", "host": "Nb", "guest": "Si", "share": 0.2, "nitrogen": 0.1}, "what": "one periodic stack of amorphous Nb₀.₈Si₀.₂O₂.₀₆N₀.₂₃ and GaN(0001), with two interfaces", "formula": "Ga120Nb27H18N129O77Si7", "method": "Quenched from the melt with the learned potential PET-MAD, and partly relaxed in r²SCAN with the channel's inner planes held. The barriers use this stack's line-up, HSE06 edges for the channel, and dielectric-dependent PBE0 edges for the vibrating glass. The channel is two mirrored halves, whose backs are capped with hydrogen and face each other across a gap.", "check_against_measurements": {"summary": "Barriers for holes were compared with 18 photoemission values from three groups, mostly of simple oxides on GaN. A change of insulator within one group's values was 0.63 eV off, against 1.03 eV for predicting no change, but among the metal oxides alone it was hardly better than predicting no change. Barriers for electrons failed the same check (1.6 eV off, no better than no change), and oxynitrides, the interface's own dipole and the other properties are unchecked.", "properties": {"barrier for holes": {"bar": "missed, with an error in a change of 0.63 eV, where 0.5 was allowed and predicting no change gives 1.03", "least_change_taken_as_resolved": "0.65 eV"}}, "failed": {"barrier for electrons": "an error in a change of 1.63 eV, against a bar of 0.50 and 1.60 for predicting no change"}}, "known_limit": "Against 12 measured cases on GaN and SiC, ten of this method's conduction edges were within about 0.8 eV, as often high as low. MgO's was about 3 eV too low, and that of an oxide of Al and Ti 1.5 eV too high. So a change in the barrier for electrons between insulators was no better than predicting none.", "caveats": ["By our own rule, a cell is partly crystallised if its cations' strongest Bragg peak is over half a perfect crystal's. Glassy ones have 0.15 to 0.4 of it, and some lie between.", "The hybrid's gaps of these glasses can miss those of real films by about 2 eV either way. Silica's is 9.9 eV against a measured 8.9 (Afanas'ev and Stesmans, 2000), and MgO's barriers on GaN are 2.3 eV for holes and 0.1 for electrons, against a measured 1.2 and 2.8 (Supardan and colleagues, 2019)."], "quench_ps": 13.8, "partly_crystallised": false, "strongest_bragg_peak_of_the_cations": 0.275, "barriers_ev": {"electrons": 0.833, "holes": 0.859}, "r2scan_gap_at_one_k_point_ev": 0.823, "largest_force_left_ev_angstrom": 0.423, "structure_from_learned_potential": {"lattice_angstrom": [[9.567, 5.524, 0.0], [-9.567, 5.524, 0.0], [0.0, 0.0, 51.595]], "sites_fractional": [["Ga", 0.0003, 0.5053, 0.5423], ["Ga", 0.1692, 0.8375, 0.5454], ["Ga", 0.0002, 0.0036, 0.5414], ["Ga", 0.1661, 0.3383, 0.5428], ["Ga", 0.3304, 0.6748, 0.544], ["Ga", 0.3367, 0.1693, 0.5464], ["Ga", 0.5014, 0.5067, 0.5402], ["Ga", 0.6688, 0.8428, 0.5458], ["Ga", 0.504, 0.0066, 0.5439], ["Ga", 0.6708, 0.3403, 0.5419], ["Ga", 0.8391, 0.6751, 0.5433], ["Ga", 0.8382, 0.1743, 0.5449], ["N", 0.1654, 0.6719, 0.5305], ["N", 0.336, 0.0051, 0.5323], ["N", 0.1724, 0.1729, 0.5323], ["N", 0.3357, 0.508, 0.5321], ["N", 0.5012, 0.8381, 0.532], ["N", 0.4998, 0.3383, 0.5321], ["N", 0.6692, 0.674, 0.5327], ["N", 0.8327, 0.0057, 0.5315], ["N", 0.6701, 0.1724, 0.5307], ["N", 0.8339, 0.5073, 0.5304], ["N", 0.0038, 0.8374, 0.5304], ["N", 0.0009, 0.3384, 0.5303], ["Ga", 0.1664, 0.6678, 0.4933], ["Ga", 0.3334, 0.0002, 0.4942], ["Ga", 0.1682, 0.1675, 0.4938], ["Ga", 0.3327, 0.5014, 0.4932], ["Ga", 0.5004, 0.8343, 0.494], ["Ga", 0.4994, 0.3324, 0.4933], ["Ga", 0.6684, 0.6691, 0.4935], ["Ga", 0.8326, 0.001, 0.4937], ["Ga", 0.6675, 0.1667, 0.4934], ["Ga", 0.8339, 0.5011, 0.493], ["Ga", 0.0013, 0.8334, 0.4932], ["Ga", 0.9991, 0.3334, 0.4931], ["N", 0.0, 0.5, 0.4811], ["N", 0.1667, 0.8333, 0.4811], ["N", 0.0, 0.0, 0.4811], ["N", 0.1667, 0.3333, 0.4811], ["N", 0.3333, 0.6667, 0.4811], ["N", 0.3333, 0.1667, 0.4811], ["N", 0.5, 0.5, 0.4811], ["N", 0.6667, 0.8333, 0.4811], ["N", 0.5, 0.0, 0.4811], ["N", 0.6667, 0.3333, 0.4811], ["N", 0.8333, 0.6667, 0.4811], ["N", 0.8333, 0.1667, 0.4811], ["Ga", 0.0, 0.5, 0.4431], ["Ga", 0.1667, 0.8333, 0.4431], ["Ga", 0.0, 0.0, 0.4431], ["Ga", 0.1667, 0.3333, 0.4431], ["Ga", 0.3333, 0.6667, 0.4431], ["Ga", 0.3333, 0.1667, 0.4431], ["Ga", 0.5, 0.5, 0.4431], ["Ga", 0.6667, 0.8333, 0.4431], ["Ga", 0.5, 0.0, 0.4431], ["Ga", 0.6667, 0.3333, 0.4431], ["Ga", 0.8333, 0.6667, 0.4431], ["Ga", 0.8333, 0.1667, 0.4431], ["N", 0.1667, 0.6667, 0.4307], ["N", 0.3333, 1.0, 0.4307], ["N", 0.1667, 0.1667, 0.4307], ["N", 0.3333, 0.5, 0.4307], ["N", 0.5, 0.8333, 0.4307], ["N", 0.5, 0.3333, 0.4307], ["N", 0.6667, 0.6667, 0.4307], ["N", 0.8333, 1.0, 0.4307], ["N", 0.6667, 0.1667, 0.4307], ["N", 0.8333, 0.5, 0.4307], ["N", 0.0, 0.8333, 0.4307], ["N", 1.0, 0.3333, 0.4307], ["Ga", 0.1667, 0.6667, 0.3928], ["Ga", 0.3333, 1.0, 0.3928], ["Ga", 0.1667, 0.1667, 0.3928], ["Ga", 0.3333, 0.5, 0.3928], ["Ga", 0.5, 0.8333, 0.3928], ["Ga", 0.5, 0.3333, 0.3928], ["Ga", 0.6667, 0.6667, 0.3928], ["Ga", 0.8333, 1.0, 0.3928], ["Ga", 0.6667, 0.1667, 0.3928], ["Ga", 0.8333, 0.5, 0.3928], ["Ga", 0.0, 0.8333, 0.3928], ["Ga", 1.0, 0.3333, 0.3928], ["N", 0.0, 0.5, 0.3804], ["N", 0.1667, 0.8333, 0.3804], ["N", 0.0, 0.0, 0.3804], ["N", 0.1667, 0.3333, 0.3804], ["N", 0.3333, 0.6667, 0.3804], ["N", 0.3333, 0.1667, 0.3804], ["N", 0.5, 0.5, 0.3804], ["N", 0.6667, 0.8333, 0.3804], ["N", 0.5, 0.0, 0.3804], ["N", 0.6667, 0.3333, 0.3804], ["N", 0.8333, 0.6667, 0.3804], ["N", 0.8333, 0.1667, 0.3804], ["Ga", 0.0, 0.5, 0.3425], ["Ga", 0.1667, 0.8333, 0.3425], ["Ga", 0.0, 0.0, 0.3425], ["Ga", 0.1667, 0.3333, 0.3425], ["Ga", 0.3333, 0.6667, 0.3425], ["Ga", 0.3333, 0.1667, 0.3425], ["Ga", 0.5, 0.5, 0.3425], ["Ga", 0.6667, 0.8333, 0.3425], ["Ga", 0.5, 0.0, 0.3425], ["Ga", 0.6667, 0.3333, 0.3425], ["Ga", 0.8333, 0.6667, 0.3425], ["Ga", 0.8333, 0.1667, 0.3425], ["N", 0.1667, 0.6667, 0.33], ["N", 0.3333, 1.0, 0.33], ["N", 0.1667, 0.1667, 0.33], ["N", 0.3333, 0.5, 0.33], ["N", 0.5, 0.8333, 0.33], ["N", 0.5, 0.3333, 0.33], ["N", 0.6667, 0.6667, 0.33], ["N", 0.8333, 1.0, 0.33], ["N", 0.6667, 0.1667, 0.33], ["N", 0.8333, 0.5, 0.33], ["N", 0.0, 0.8333, 0.33], ["N", 1.0, 0.3333, 0.33], ["H", 0.3333, 1.0, 0.3103], ["H", 0.1667, 0.1667, 0.3103], ["H", 0.3333, 0.5, 0.3103], ["H", 0.5, 0.8333, 0.3103], ["H", 0.6667, 0.6667, 0.3103], ["H", 0.6667, 0.1667, 0.3103], ["H", 0.8333, 0.5, 0.3103], ["H", 0.0, 0.8333, 0.3103], ["H", 1.0, 0.3333, 0.3103], ["Ga", 0.0007, 0.4993, 0.0062], ["Ga", 0.1648, 0.8334, 0.0016], ["Ga", 0.0004, 0.0045, 0.0], ["Ga", 0.1702, 0.3353, 0.0004], ["Ga", 0.3399, 0.667, 0.9996], ["Ga", 0.3335, 0.1689, 0.9976], ["Ga", 0.5024, 0.5015, 0.9999], ["Ga", 0.6715, 0.8359, 0.0022], ["Ga", 0.501, 0.9972, 0.9989], ["Ga", 0.6614, 0.3269, 0.9991], ["Ga", 0.8336, 0.6669, 0.9996], ["Ga", 0.8282, 0.1653, 0.0009], ["N", 0.1706, 0.6659, 0.0124], ["N", 0.3347, 0.0013, 0.0107], ["N", 0.1682, 0.1674, 0.0124], ["N", 0.336, 0.5023, 0.013], ["N", 0.5018, 0.834, 0.013], ["N", 0.5004, 0.3331, 0.012], ["N", 0.669, 0.6667, 0.0124], ["N", 0.8354, 0.0036, 0.0135], ["N", 0.6628, 0.1641, 0.013], ["N", 0.8309, 0.4963, 0.0118], ["N", 0.9976, 0.8355, 0.0125], ["N", 0.9999, 0.3315, 0.0123], ["Ga", 0.1693, 0.668, 0.051], ["Ga", 0.3348, 0.0018, 0.0496], ["Ga", 0.1675, 0.1665, 0.05], ["Ga", 0.3342, 0.5006, 0.0504], ["Ga", 0.5002, 0.834, 0.0505], ["Ga", 0.4995, 0.3329, 0.0498], ["Ga", 0.6665, 0.6661, 0.0504], ["Ga", 0.8341, 0.0005, 0.0508], ["Ga", 0.6657, 0.1661, 0.0504], ["Ga", 0.8308, 0.4991, 0.0507], ["Ga", 0.9991, 0.8341, 0.0503], ["Ga", 0.0002, 0.3312, 0.051], ["N", 0.0, 0.5, 0.0627], ["N", 0.1667, 0.8333, 0.0627], ["N", 0.0, 0.0, 0.0627], ["N", 0.1667, 0.3333, 0.0627], ["N", 0.3333, 0.6667, 0.0627], ["N", 0.3333, 0.1667, 0.0627], ["N", 0.5, 0.5, 0.0627], ["N", 0.6667, 0.8333, 0.0627], ["N", 0.5, 0.0, 0.0627], ["N", 0.6667, 0.3333, 0.0627], ["N", 0.8333, 0.6667, 0.0627], ["N", 0.8333, 0.1667, 0.0627], ["Ga", 0.0, 0.5, 0.1007], ["Ga", 0.1667, 0.8333, 0.1007], ["Ga", 0.0, 0.0, 0.1007], ["Ga", 0.1667, 0.3333, 0.1007], ["Ga", 0.3333, 0.6667, 0.1007], ["Ga", 0.3333, 0.1667, 0.1007], ["Ga", 0.5, 0.5, 0.1007], ["Ga", 0.6667, 0.8333, 0.1007], ["Ga", 0.5, 0.0, 0.1007], ["Ga", 0.6667, 0.3333, 0.1007], ["Ga", 0.8333, 0.6667, 0.1007], ["Ga", 0.8333, 0.1667, 0.1007], ["N", 0.1667, 0.6667, 0.1131], ["N", 0.3333, 1.0, 0.1131], ["N", 0.1667, 0.1667, 0.1131], ["N", 0.3333, 0.5, 0.1131], ["N", 0.5, 0.8333, 0.1131], ["N", 0.5, 0.3333, 0.1131], ["N", 0.6667, 0.6667, 0.1131], ["N", 0.8333, 1.0, 0.1131], ["N", 0.6667, 0.1667, 0.1131], ["N", 0.8333, 0.5, 0.1131], ["N", 0.0, 0.8333, 0.1131], ["N", 1.0, 0.3333, 0.1131], ["Ga", 0.1667, 0.6667, 0.151], ["Ga", 0.3333, 1.0, 0.151], ["Ga", 0.1667, 0.1667, 0.151], ["Ga", 0.3333, 0.5, 0.151], ["Ga", 0.5, 0.8333, 0.151], ["Ga", 0.5, 0.3333, 0.151], ["Ga", 0.6667, 0.6667, 0.151], ["Ga", 0.8333, 1.0, 0.151], ["Ga", 0.6667, 0.1667, 0.151], ["Ga", 0.8333, 0.5, 0.151], ["Ga", 0.0, 0.8333, 0.151], ["Ga", 1.0, 0.3333, 0.151], ["N", 0.0, 0.5, 0.1634], ["N", 0.1667, 0.8333, 0.1634], ["N", 0.0, 0.0, 0.1634], ["N", 0.1667, 0.3333, 0.1634], ["N", 0.3333, 0.6667, 0.1634], ["N", 0.3333, 0.1667, 0.1634], ["N", 0.5, 0.5, 0.1634], ["N", 0.6667, 0.8333, 0.1634], ["N", 0.5, 0.0, 0.1634], ["N", 0.6667, 0.3333, 0.1634], ["N", 0.8333, 0.6667, 0.1634], ["N", 0.8333, 0.1667, 0.1634], ["Ga", 0.0, 0.5, 0.2014], ["Ga", 0.1667, 0.8333, 0.2014], ["Ga", 0.0, 0.0, 0.2014], ["Ga", 0.1667, 0.3333, 0.2014], ["Ga", 0.3333, 0.6667, 0.2014], ["Ga", 0.3333, 0.1667, 0.2014], ["Ga", 0.5, 0.5, 0.2014], ["Ga", 0.6667, 0.8333, 0.2014], ["Ga", 0.5, 0.0, 0.2014], ["Ga", 0.6667, 0.3333, 0.2014], ["Ga", 0.8333, 0.6667, 0.2014], ["Ga", 0.8333, 0.1667, 0.2014], ["N", 0.1667, 0.6667, 0.2138], ["N", 0.3333, 1.0, 0.2138], ["N", 0.1667, 0.1667, 0.2138], ["N", 0.3333, 0.5, 0.2138], ["N", 0.5, 0.8333, 0.2138], ["N", 0.5, 0.3333, 0.2138], ["N", 0.6667, 0.6667, 0.2138], ["N", 0.8333, 1.0, 0.2138], ["N", 0.6667, 0.1667, 0.2138], ["N", 0.8333, 0.5, 0.2138], ["N", 0.0, 0.8333, 0.2138], ["N", 1.0, 0.3333, 0.2138], ["H", 0.3333, 1.0, 0.2335], ["H", 0.1667, 0.1667, 0.2335], ["H", 0.3333, 0.5, 0.2335], ["H", 0.5, 0.8333, 0.2335], ["H", 0.6667, 0.6667, 0.2335], ["H", 0.6667, 0.1667, 0.2335], ["H", 0.8333, 0.5, 0.2335], ["H", 0.0, 0.8333, 0.2335], ["H", 1.0, 0.3333, 0.2335], ["O", 0.9859, 0.5235, 0.935], ["Nb", 0.6331, 0.1585, 0.9391], ["O", 0.0372, 0.2325, 0.6247], ["O", 0.9325, 0.9755, 0.8583], ["N", 0.0135, 0.7005, 0.6226], ["O", 0.3225, 0.1211, 0.6907], ["O", 0.6901, 0.9072, 0.7371], ["O", 0.1923, 0.3619, 0.9655], ["O", 0.5869, 0.7308, 0.9183], ["O", 0.4376, 0.8255, 0.9067], ["O", 0.4891, 0.5704, 0.5999], ["N", 0.332, 0.3816, 0.9121], ["Si", 0.5242, 0.7587, 0.8916], ["Nb", 0.9949, 0.6929, 0.9426], ["O", 0.769, 0.2841, 0.9162], ["N", 0.9301, 0.2446, 0.8735], ["O", 0.1257, 0.7929, 0.9677], ["O", 0.6429, 0.8835, 0.8738], ["Nb", 0.0104, 0.9062, 0.8868], ["Nb", 0.1653, 0.9795, 0.7077], ["O", 0.9865, 0.5105, 0.578], ["Nb", 0.8781, 0.5566, 0.6027], ["N", 0.172, 0.2717, 0.7725], ["Si", 0.8669, 0.7959, 0.6919], ["O", 0.4709, 0.0812, 0.9161], ["O", 0.1848, 0.0756, 0.8101], ["Nb", 0.2235, 0.6981, 0.7327], ["Nb", 0.3561, 0.1239, 0.6164], ["Nb", 0.9795, 0.0683, 0.6443], ["N", 0.5974, 0.9123, 0.688], ["O", 0.5426, 0.05, 0.579], ["O", 0.6038, 0.3729, 0.6766], ["Nb", 0.1274, 0.579, 0.7986], ["O", 0.8944, 0.485, 0.6648], ["O", 0.1518, 0.3638, 0.5773], ["O", 0.2125, 0.7267, 0.6529], ["O", 0.2474, 0.7872, 0.8693], ["O", 0.3895, 0.6967, 0.9644], ["O", 0.0857, 0.0614, 0.7266], ["Si", 0.7012, 0.916, 0.6655], ["O", 0.37, 0.383, 0.6866], ["N", 0.1663, 0.8483, 0.5822], ["N", 0.9156, 0.9978, 0.9069], ["O", 0.543, 0.6652, 0.7114], ["Nb", 0.6882, 0.204, 0.5953], ["O", 0.0313, 0.2277, 0.8253], ["O", 0.8521, 0.3709, 0.6186], ["O", 0.3013, 0.702, 0.5777], ["O", 0.6954, 0.0174, 0.926], ["O", 0.9217, 0.986, 0.7763], ["Nb", 0.0784, 0.3383, 0.7537], ["Nb", 0.5605, 0.5088, 0.7004], ["O", 0.6915, 0.8558, 0.9661], ["Nb", 0.7095, 0.38, 0.6498], ["O", 0.8443, 0.6462, 0.9644], ["O", 0.0771, 0.6904, 0.8207], ["Nb", 0.3374, 0.3556, 0.9475], ["Nb", 0.5424, 0.8231, 0.9452], ["O", 0.4158, 0.7915, 0.7294], ["O", 0.1572, 0.0539, 0.6197], ["O", 0.643, 0.7876, 0.6443], ["O", 0.6335, 0.279, 0.9641], ["Si", 0.5631, 0.8221, 0.7147], ["O", 0.7497, 0.6413, 0.6846], ["Nb", 0.9686, 0.3959, 0.9055], ["O", 0.2133, 0.3685, 0.8625], ["Nb", 0.0336, 0.8808, 0.5999], ["N", 0.851, 0.2102, 0.5813], ["Nb", 0.8836, 0.9857, 0.7415], ["Nb", 0.0731, 0.6557, 0.8565], ["O", 0.1476, 0.5395, 0.6168], ["Nb", 0.0309, 0.3633, 0.6017], ["Si", 0.0616, 0.3298, 0.8502], ["O", 0.9497, 0.5145, 0.8806], ["O", 0.2936, 0.6109, 0.8025], ["O", 0.1971, 0.8056, 0.9231], ["O", 0.1073, 0.6394, 0.7025], ["O", 0.9808, 0.7583, 0.8633], ["O", 0.8069, 0.1635, 0.9653], ["O", 0.2189, 0.88, 0.7282], ["O", 0.9311, 0.1782, 0.7365], ["O", 0.9491, 0.7764, 0.9146], ["O", 0.9077, 0.9008, 0.6277], ["Nb", 0.0527, 0.6708, 0.6689], ["O", 0.5183, 0.9819, 0.9625], ["O", 0.423, 0.7874, 0.6202], ["Si", 0.2896, 0.4587, 0.8889], ["O", 0.8696, 0.8248, 0.723], ["O", 0.5881, 0.2068, 0.6285], ["O", 0.3291, 0.9519, 0.6225], ["O", 0.7158, 0.5084, 0.6267], ["O", 0.1517, 0.6831, 0.7662], ["O", 0.9885, 0.0382, 0.9649], ["O", 0.1313, 0.1506, 0.6694], ["Nb", 0.3201, 0.9133, 0.9007], ["N", 0.0338, 0.8324, 0.6831], ["O", 0.0075, 0.4028, 0.7802], ["O", 0.9877, 0.9748, 0.5761], ["O", 0.4967, 0.4969, 0.9644], ["O", 0.9961, 0.2568, 0.9271], ["O", 0.4188, 0.6117, 0.8783], ["O", 0.165, 0.4905, 0.8995], ["O", 0.1937, 0.5071, 0.7354], ["O", 0.0709, 0.4769, 0.839], ["O", 0.8554, 0.6824, 0.5798], ["Nb", 0.5603, 0.7439, 0.6103], ["O", 0.686, 0.3527, 0.578], ["Si", 0.3035, 0.2344, 0.6725], ["Nb", 0.8904, 0.0846, 0.9415], ["Nb", 0.837, 0.0395, 0.8782], ["O", 0.8505, 0.9215, 0.6778], ["O", 0.3259, 0.1907, 0.9623], ["O", 0.8022, 0.0632, 0.649], ["O", 0.3728, 0.2472, 0.6441], ["Nb", 0.2407, 0.7424, 0.6088], ["O", 0.5804, 0.4438, 0.7288], ["Nb", 0.0765, 0.1324, 0.7989], ["O", 0.6598, 0.8487, 0.581], ["O", 0.3686, 0.1842, 0.582], ["O", 0.2019, 0.9984, 0.8892]]}, "structure_after_r2scan": {"lattice_angstrom": [[9.567, 5.524, 0.0], [-9.567, 5.524, 0.0], [0.0, 0.0, 51.595]], "sites_fractional": [["Ga", 0.9999, 0.4999, 0.5421], ["Ga", 0.1702, 0.8337, 0.545], ["Ga", 0.0005, 0.9995, 0.5415], ["Ga", 0.167, 0.3344, 0.5425], ["Ga", 0.3283, 0.6671, 0.543], ["Ga", 0.337, 0.1667, 0.547], ["Ga", 0.5001, 0.5071, 0.5472], ["Ga", 0.6683, 0.8372, 0.5452], ["Ga", 0.5014, 0.0013, 0.5431], ["Ga", 0.6676, 0.3367, 0.5421], ["Ga", 0.8358, 0.6689, 0.5428], ["Ga", 0.8373, 0.1697, 0.5442], ["N", 0.1637, 0.6677, 0.5302], ["N", 0.3351, 0.0025, 0.5319], ["N", 0.1718, 0.1677, 0.5322], ["N", 0.3354, 0.5027, 0.5319], ["N", 0.5002, 0.8334, 0.5319], ["N", 0.4984, 0.3385, 0.5334], ["N", 0.6675, 0.6694, 0.5327], ["N", 0.8327, 0.0012, 0.5314], ["N", 0.6686, 0.1692, 0.5307], ["N", 0.8331, 0.5021, 0.5305], ["N", 0.003, 0.8324, 0.5305], ["N", 0.001, 0.3341, 0.5301], ["Ga", 0.1662, 0.6674, 0.4931], ["Ga", 0.3331, 0.0004, 0.4941], ["Ga", 0.1684, 0.167, 0.4939], ["Ga", 0.3343, 0.5006, 0.4939], ["Ga", 0.5003, 0.8335, 0.4938], ["Ga", 0.4987, 0.3341, 0.4946], ["Ga", 0.6663, 0.6669, 0.4943], ["Ga", 0.8325, 0.0001, 0.4936], ["Ga", 0.6673, 0.1669, 0.4934], ["Ga", 0.8336, 0.5005, 0.493], ["Ga", 0.0009, 0.8325, 0.4933], ["Ga", 0.9997, 0.3331, 0.4931], ["N", 0.0, 0.5, 0.4811], ["N", 0.1667, 0.8333, 0.4811], ["N", 0.0, 0.0, 0.4811], ["N", 0.1667, 0.3333, 0.4811], ["N", 0.3333, 0.6667, 0.4811], ["N", 0.3333, 0.1667, 0.4811], ["N", 0.5, 0.5, 0.4811], ["N", 0.6667, 0.8333, 0.4811], ["N", 0.5, 0.0, 0.4811], ["N", 0.6667, 0.3333, 0.4811], ["N", 0.8333, 0.6667, 0.4811], ["N", 0.8333, 0.1667, 0.4811], ["Ga", 0.0, 0.5, 0.4431], ["Ga", 0.1667, 0.8333, 0.4431], ["Ga", 0.0, 0.0, 0.4431], ["Ga", 0.1667, 0.3333, 0.4431], ["Ga", 0.3333, 0.6667, 0.4431], ["Ga", 0.3333, 0.1667, 0.4431], ["Ga", 0.5, 0.5, 0.4431], ["Ga", 0.6667, 0.8333, 0.4431], ["Ga", 0.5, 0.0, 0.4431], ["Ga", 0.6667, 0.3333, 0.4431], ["Ga", 0.8333, 0.6667, 0.4431], ["Ga", 0.8333, 0.1667, 0.4431], ["N", 0.1667, 0.6667, 0.4307], ["N", 0.3333, 1.0, 0.4307], ["N", 0.1667, 0.1667, 0.4307], ["N", 0.3333, 0.5, 0.4307], ["N", 0.5, 0.8333, 0.4307], ["N", 0.5, 0.3333, 0.4307], ["N", 0.6667, 0.6667, 0.4307], ["N", 0.8333, 1.0, 0.4307], ["N", 0.6667, 0.1667, 0.4307], ["N", 0.8333, 0.5, 0.4307], ["N", 0.0, 0.8333, 0.4307], ["N", 1.0, 0.3333, 0.4307], ["Ga", 0.1667, 0.6667, 0.3928], ["Ga", 0.3333, 1.0, 0.3928], ["Ga", 0.1667, 0.1667, 0.3928], ["Ga", 0.3333, 0.5, 0.3928], ["Ga", 0.5, 0.8333, 0.3928], ["Ga", 0.5, 0.3333, 0.3928], ["Ga", 0.6667, 0.6667, 0.3928], ["Ga", 0.8333, 1.0, 0.3928], ["Ga", 0.6667, 0.1667, 0.3928], ["Ga", 0.8333, 0.5, 0.3928], ["Ga", 0.0, 0.8333, 0.3928], ["Ga", 1.0, 0.3333, 0.3928], ["N", 0.0, 0.5, 0.3804], ["N", 0.1667, 0.8333, 0.3804], ["N", 0.0, 0.0, 0.3804], ["N", 0.1667, 0.3333, 0.3804], ["N", 0.3333, 0.6667, 0.3804], ["N", 0.3333, 0.1667, 0.3804], ["N", 0.5, 0.5, 0.3804], ["N", 0.6667, 0.8333, 0.3804], ["N", 0.5, 0.0, 0.3804], ["N", 0.6667, 0.3333, 0.3804], ["N", 0.8333, 0.6667, 0.3804], ["N", 0.8333, 0.1667, 0.3804], ["Ga", 0.0, 0.5, 0.3425], ["Ga", 0.1667, 0.8333, 0.3425], ["Ga", 0.0, 0.0, 0.3425], ["Ga", 0.1667, 0.3333, 0.3425], ["Ga", 0.3333, 0.6667, 0.3425], ["Ga", 0.3333, 0.1667, 0.3425], ["Ga", 0.5, 0.5, 0.3425], ["Ga", 0.6667, 0.8333, 0.3425], ["Ga", 0.5, 0.0, 0.3425], ["Ga", 0.6667, 0.3333, 0.3425], ["Ga", 0.8333, 0.6667, 0.3425], ["Ga", 0.8333, 0.1667, 0.3425], ["N", 0.1667, 0.6667, 0.33], ["N", 0.3333, 1.0, 0.33], ["N", 0.1667, 0.1667, 0.33], ["N", 0.3333, 0.5, 0.33], ["N", 0.5, 0.8333, 0.33], ["N", 0.5, 0.3333, 0.33], ["N", 0.6667, 0.6667, 0.33], ["N", 0.8333, 1.0, 0.33], ["N", 0.6667, 0.1667, 0.33], ["N", 0.8333, 0.5, 0.33], ["N", 0.0, 0.8333, 0.33], ["N", 1.0, 0.3333, 0.33], ["H", 0.3333, 1.0, 0.3103], ["H", 0.1667, 0.1667, 0.3103], ["H", 0.3333, 0.5, 0.3103], ["H", 0.5, 0.8333, 0.3103], ["H", 0.6667, 0.6667, 0.3103], ["H", 0.6667, 0.1667, 0.3103], ["H", 0.8333, 0.5, 0.3103], ["H", 0.0, 0.8333, 0.3103], ["H", 1.0, 0.3333, 0.3103], ["Ga", 0.0086, 0.5161, 0.0023], ["Ga", 0.1625, 0.8268, 0.0007], ["Ga", 0.9999, 0.0072, 0.9995], ["Ga", 0.1679, 0.3379, 0.0003], ["Ga", 0.3405, 0.6684, 0.001], ["Ga", 0.3316, 0.1696, 0.9976], ["Ga", 0.501, 0.5014, 0.9995], ["Ga", 0.6722, 0.8383, 0.002], ["Ga", 0.4997, 0.9975, 0.9993], ["Ga", 0.6618, 0.3285, 0.999], ["Ga", 0.8321, 0.6687, 0.9986], ["Ga", 0.8285, 0.1697, 1.0], ["N", 0.1774, 0.6698, 0.0146], ["N", 0.3306, 0.9993, 0.0101], ["N", 0.1668, 0.1697, 0.0123], ["N", 0.336, 0.5018, 0.0132], ["N", 0.5041, 0.8365, 0.0134], ["N", 0.4998, 0.3333, 0.012], ["N", 0.6682, 0.668, 0.0122], ["N", 0.8358, 0.0073, 0.0132], ["N", 0.662, 0.1653, 0.013], ["N", 0.8323, 0.4998, 0.011], ["N", 0.9985, 0.8374, 0.0115], ["N", 0.999, 0.3401, 0.011], ["Ga", 0.1686, 0.6671, 0.0516], ["Ga", 0.3335, 0.0007, 0.0493], ["Ga", 0.167, 0.1668, 0.0499], ["Ga", 0.334, 0.5003, 0.0505], ["Ga", 0.5005, 0.8341, 0.0507], ["Ga", 0.4996, 0.3331, 0.0497], ["Ga", 0.6665, 0.6662, 0.0501], ["Ga", 0.8341, 0.0012, 0.0506], ["Ga", 0.6658, 0.1663, 0.0503], ["Ga", 0.832, 0.4995, 0.0499], ["Ga", 0.9993, 0.8342, 0.0498], ["Ga", 1.0, 0.3335, 0.0499], ["N", 0.0, 0.5, 0.0627], ["N", 0.1667, 0.8333, 0.0627], ["N", 0.0, 0.0, 0.0627], ["N", 0.1667, 0.3333, 0.0627], ["N", 0.3333, 0.6667, 0.0627], ["N", 0.3333, 0.1667, 0.0627], ["N", 0.5, 0.5, 0.0627], ["N", 0.6667, 0.8333, 0.0627], ["N", 0.5, 0.0, 0.0627], ["N", 0.6667, 0.3333, 0.0627], ["N", 0.8333, 0.6667, 0.0627], ["N", 0.8333, 0.1667, 0.0627], ["Ga", 0.0, 0.5, 0.1007], ["Ga", 0.1667, 0.8333, 0.1007], ["Ga", 0.0, 0.0, 0.1007], ["Ga", 0.1667, 0.3333, 0.1007], ["Ga", 0.3333, 0.6667, 0.1007], ["Ga", 0.3333, 0.1667, 0.1007], ["Ga", 0.5, 0.5, 0.1007], ["Ga", 0.6667, 0.8333, 0.1007], ["Ga", 0.5, 0.0, 0.1007], ["Ga", 0.6667, 0.3333, 0.1007], ["Ga", 0.8333, 0.6667, 0.1007], ["Ga", 0.8333, 0.1667, 0.1007], ["N", 0.1667, 0.6667, 0.1131], ["N", 0.3333, 1.0, 0.1131], ["N", 0.1667, 0.1667, 0.1131], ["N", 0.3333, 0.5, 0.1131], ["N", 0.5, 0.8333, 0.1131], ["N", 0.5, 0.3333, 0.1131], ["N", 0.6667, 0.6667, 0.1131], ["N", 0.8333, 1.0, 0.1131], ["N", 0.6667, 0.1667, 0.1131], ["N", 0.8333, 0.5, 0.1131], ["N", 0.0, 0.8333, 0.1131], ["N", 1.0, 0.3333, 0.1131], ["Ga", 0.1667, 0.6667, 0.151], ["Ga", 0.3333, 1.0, 0.151], ["Ga", 0.1667, 0.1667, 0.151], ["Ga", 0.3333, 0.5, 0.151], ["Ga", 0.5, 0.8333, 0.151], ["Ga", 0.5, 0.3333, 0.151], ["Ga", 0.6667, 0.6667, 0.151], ["Ga", 0.8333, 1.0, 0.151], ["Ga", 0.6667, 0.1667, 0.151], ["Ga", 0.8333, 0.5, 0.151], ["Ga", 0.0, 0.8333, 0.151], ["Ga", 1.0, 0.3333, 0.151], ["N", 0.0, 0.5, 0.1634], ["N", 0.1667, 0.8333, 0.1634], ["N", 0.0, 0.0, 0.1634], ["N", 0.1667, 0.3333, 0.1634], ["N", 0.3333, 0.6667, 0.1634], ["N", 0.3333, 0.1667, 0.1634], ["N", 0.5, 0.5, 0.1634], ["N", 0.6667, 0.8333, 0.1634], ["N", 0.5, 0.0, 0.1634], ["N", 0.6667, 0.3333, 0.1634], ["N", 0.8333, 0.6667, 0.1634], ["N", 0.8333, 0.1667, 0.1634], ["Ga", 0.0, 0.5, 0.2014], ["Ga", 0.1667, 0.8333, 0.2014], ["Ga", 0.0, 0.0, 0.2014], ["Ga", 0.1667, 0.3333, 0.2014], ["Ga", 0.3333, 0.6667, 0.2014], ["Ga", 0.3333, 0.1667, 0.2014], ["Ga", 0.5, 0.5, 0.2014], ["Ga", 0.6667, 0.8333, 0.2014], ["Ga", 0.5, 0.0, 0.2014], ["Ga", 0.6667, 0.3333, 0.2014], ["Ga", 0.8333, 0.6667, 0.2014], ["Ga", 0.8333, 0.1667, 0.2014], ["N", 0.1667, 0.6667, 0.2138], ["N", 0.3333, 1.0, 0.2138], ["N", 0.1667, 0.1667, 0.2138], ["N", 0.3333, 0.5, 0.2138], ["N", 0.5, 0.8333, 0.2138], ["N", 0.5, 0.3333, 0.2138], ["N", 0.6667, 0.6667, 0.2138], ["N", 0.8333, 1.0, 0.2138], ["N", 0.6667, 0.1667, 0.2138], ["N", 0.8333, 0.5, 0.2138], ["N", 0.0, 0.8333, 0.2138], ["N", 1.0, 0.3333, 0.2138], ["H", 0.3333, 1.0, 0.2335], ["H", 0.1667, 0.1667, 0.2335], ["H", 0.3333, 0.5, 0.2335], ["H", 0.5, 0.8333, 0.2335], ["H", 0.6667, 0.6667, 0.2335], ["H", 0.6667, 0.1667, 0.2335], ["H", 0.8333, 0.5, 0.2335], ["H", 0.0, 0.8333, 0.2335], ["H", 1.0, 0.3333, 0.2335], ["O", 0.9544, 0.5049, 0.9328], ["Nb", 0.6184, 0.1477, 0.9399], ["O", 0.0194, 0.1889, 0.6248], ["O", 0.8938, 0.9421, 0.8569], ["N", 0.0175, 0.67, 0.6197], ["O", 0.2869, 0.0474, 0.6918], ["O", 0.7129, 0.8501, 0.735], ["O", 0.1841, 0.3587, 0.9652], ["O", 0.5604, 0.7174, 0.9184], ["O", 0.407, 0.8114, 0.9094], ["O", 0.5018, 0.5459, 0.5829], ["N", 0.3217, 0.3763, 0.9127], ["Si", 0.4902, 0.7453, 0.8927], ["Nb", 0.9756, 0.6721, 0.9423], ["O", 0.7462, 0.2632, 0.9151], ["N", 0.9112, 0.2226, 0.8739], ["O", 0.0887, 0.7068, 0.9725], ["O", 0.6084, 0.8698, 0.8749], ["Nb", 0.9818, 0.8775, 0.8848], ["Nb", 0.1433, 0.9106, 0.7124], ["O", 0.9804, 0.4844, 0.5776], ["Nb", 0.8714, 0.5283, 0.602], ["N", 0.1695, 0.2257, 0.7786], ["Si", 0.8689, 0.7338, 0.6919], ["O", 0.4518, 0.073, 0.9175], ["O", 0.1596, 0.0301, 0.819], ["Nb", 0.2444, 0.6508, 0.7345], ["Nb", 0.3427, 0.0784, 0.6157], ["Nb", 0.9702, 0.0242, 0.6433], ["N", 0.5849, 0.8145, 0.6867], ["O", 0.5298, 0.0317, 0.5785], ["O", 0.6029, 0.3247, 0.6769], ["Nb", 0.1348, 0.5456, 0.8007], ["O", 0.8984, 0.4451, 0.6653], ["O", 0.1429, 0.3309, 0.5775], ["O", 0.2173, 0.691, 0.6508], ["O", 0.216, 0.7653, 0.875], ["O", 0.3781, 0.6904, 0.9657], ["O", 0.1035, 0.0248, 0.7345], ["Si", 0.693, 0.8356, 0.6637], ["O", 0.3601, 0.316, 0.6894], ["N", 0.1713, 0.8347, 0.582], ["N", 0.8875, 0.9737, 0.9059], ["O", 0.5354, 0.5902, 0.7182], ["Nb", 0.6797, 0.1833, 0.5942], ["O", 0.0117, 0.1939, 0.8272], ["O", 0.8476, 0.3427, 0.6183], ["O", 0.2869, 0.6714, 0.5769], ["O", 0.6736, 0.0032, 0.9265], ["O", 0.9155, 0.9389, 0.7798], ["Nb", 0.087, 0.2966, 0.7575], ["Nb", 0.5497, 0.4359, 0.7042], ["O", 0.6829, 0.8508, 0.9659], ["Nb", 0.7125, 0.3452, 0.6498], ["O", 0.8298, 0.6522, 0.9631], ["O", 0.1017, 0.6778, 0.8214], ["Nb", 0.329, 0.3508, 0.9479], ["Nb", 0.528, 0.8137, 0.9459], ["O", 0.4363, 0.7475, 0.7322], ["O", 0.1491, 0.0118, 0.6207], ["O", 0.638, 0.7237, 0.6389], ["O", 0.6283, 0.2756, 0.9642], ["Si", 0.5715, 0.7526, 0.7158], ["O", 0.7421, 0.5801, 0.6916], ["Nb", 0.9403, 0.3708, 0.9025], ["O", 0.1953, 0.3444, 0.8639], ["Nb", 0.0217, 0.8493, 0.5975], ["N", 0.8419, 0.186, 0.5808], ["Nb", 0.9036, 0.9527, 0.7441], ["Nb", 0.0602, 0.6386, 0.8563], ["O", 0.1392, 0.5026, 0.6163], ["Nb", 0.022, 0.3281, 0.602], ["Si", 0.045, 0.3039, 0.8506], ["O", 0.9239, 0.4906, 0.8785], ["O", 0.2938, 0.562, 0.8061], ["O", 0.18, 0.8299, 0.9307], ["O", 0.1397, 0.5875, 0.7029], ["O", 0.9646, 0.7402, 0.86], ["O", 0.7923, 0.1524, 0.9649], ["O", 0.2185, 0.8225, 0.7298], ["O", 0.9375, 0.1385, 0.7396], ["O", 0.9313, 0.7492, 0.912], ["O", 0.8996, 0.8589, 0.6253], ["Nb", 0.0691, 0.617, 0.6712], ["O", 0.5034, 0.9737, 0.9632], ["O", 0.4186, 0.7288, 0.6174], ["Si", 0.2671, 0.443, 0.8895], ["O", 0.9185, 0.8062, 0.721], ["O", 0.5884, 0.1769, 0.6278], ["O", 0.3359, 0.9122, 0.6218], ["O", 0.7189, 0.4818, 0.6287], ["O", 0.1702, 0.6448, 0.7678], ["O", 0.9797, 0.0314, 0.9645], ["O", 0.1153, 0.1045, 0.6695], ["Nb", 0.2948, 0.908, 0.9044], ["N", 0.0331, 0.7631, 0.6839], ["O", 0.0147, 0.3687, 0.7821], ["O", 0.9889, 0.962, 0.5759], ["O", 0.4896, 0.4947, 0.9642], ["O", 0.975, 0.2363, 0.9266], ["O", 0.3879, 0.5998, 0.8787], ["O", 0.1385, 0.4688, 0.8994], ["O", 0.2125, 0.4628, 0.7395], ["O", 0.0557, 0.45, 0.8395], ["O", 0.8526, 0.6633, 0.5794], ["Nb", 0.5554, 0.6999, 0.6055], ["O", 0.6836, 0.3397, 0.5783], ["Si", 0.285, 0.1704, 0.6739], ["Nb", 0.873, 0.0666, 0.9409], ["Nb", 0.8079, 0.0129, 0.8773], ["O", 0.8423, 0.8418, 0.6745], ["O", 0.319, 0.1851, 0.9623], ["O", 0.7882, 0.9956, 0.6505], ["O", 0.3622, 0.1863, 0.6461], ["Nb", 0.231, 0.712, 0.6081], ["O", 0.5647, 0.3564, 0.7311], ["Nb", 0.0591, 0.0861, 0.8037], ["O", 0.6578, 0.8374, 0.5813], ["O", 0.3605, 0.1632, 0.5831], ["O", 0.1731, 0.9776, 0.8891]]}, "definitions": "The barrier for holes is the channel's valence edge less the insulator's, and that for electrons is the insulator's conduction edge less the channel's. By our own rule, the glass's valence edge passes over one filled level for every 20 anions, which in oxides usually puts it 0.2 to 0.7 eV under the highest, and with nitrogen can put it further. Its conduction edge passes over up to as many empty levels that are spread over fewer than ten atoms.", "run_times": ["r²SCAN and HSE06 on the channel's crystal (4 atoms): 11 s on 16 vCPUs (Intel Xeon).", "melt, quench and vibrations of the glass with PET-MAD, 6 runs (102 atoms): 1,861 to 2,656 s each on 4 vCPUs (AMD EPYC).", "r²SCAN relaxation of the glass in the DFT code, 5 runs (102 atoms): 194 to 635 s each on 16 vCPUs (AMD EPYC).", "levels of the glass in the DFT code, once with HSE06 and twice with dielectric-dependent PBE0, 5 runs (102 atoms): 323 to 523 s each on 16 vCPUs (AMD EPYC).", "r²SCAN relaxation of the glass in the DFT code, with no result: 286 s on 16 vCPUs (AMD EPYC).", "melt and quench of the insulator on the channel with PET-MAD, 10 runs (288 atoms): 863 to 3,225 s each on 16 vCPUs (AMD EPYC, Intel Xeon).", "r²SCAN relaxation of the stack in the DFT code, 10 runs (378 atoms): 411 to 920 s each on 16 vCPUs (AMD EPYC, Intel Xeon)."]}